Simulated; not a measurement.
{"formula": "CaZn2P2", "space_group": "P-3m1", "property": "Seebeck coefficient against doping and temperature", "of": {"carriers": "holes"}, "method": {"name": "Boltzmann equation at a constant relaxation time, on r²SCAN's bands with spin–orbit coupling", "program": "The DFT code and BoltzTraP2 26.3.1"}, "notes": ["BoltzTraP2 interpolated the bands from 649 k-points that symmetry leaves distinct, and misses further points near the edges by about 1 meV.", "Each mass is that of one parabolic band with as many holes and the same conductivity or Seebeck coefficient. Those are of the holes alone, and count the undoped crystal's own among them.", "The values without an axis are for grains of all orientations side by side.", "While one sign of carrier conducts, the coefficient depends on how the relaxation time changes with energy, and not on its length. The second set of values has scattering in proportion to the density of states, which in doped crystals missed measurements by more, nearly always falling short, and sometimes had the wrong sign.", "Doping only moves the Fermi level in the static crystal's bands, which is crude at 10²¹ per cm³. Phonon drag and polarons are left out, and whether the crystal can be so doped or so heated isn't calculated.", "The remaining notes are on the crystal's structure and ground state.", "The gap in r²SCAN is typically 20 to 30% too narrow, by our tests."], "caution": "Some of these results are doubtful; see the notes after them.", "values": {"net_doping_per_cm3": [1e+18, 1e+19, 1e+20, 1e+21], "seebeck_coefficient_microvolt_per_K": {"300 K": [445, 256, 108, 32], "600 K": [561, 365, 187, 62], "900 K": [602, 428, 240, 90]}, "seebeck_coefficient_with_scattering_by_density_of_states_microvolt_per_K": {"300 K": [350, 175, 56, 13], "600 K": [473, 281, 119, 28], "900 K": [531, 347, 168, 44]}, "seebeck_coefficient_by_axis_microvolt_per_K": {"a": {"300 K": [442, 252, 103, 31], "600 K": [554, 358, 181, 62], "900 K": [590, 423, 236, 90]}, "c": {"300 K": [457, 270, 125, 32], "600 K": [581, 385, 203, 63], "900 K": [635, 444, 253, 91]}}, "conductivity_over_relaxation_time_1e18_per_ohm_m_s": {"300 K": [0.068, 0.67, 6.2, 54], "600 K": [0.063, 0.63, 6.1, 53], "900 K": [0.061, 0.6, 5.9, 52]}, "conductivity_over_relaxation_time_by_axis_1e18_per_ohm_m_s": {"a": {"300 K": [0.08, 0.79, 7.1, 57], "600 K": [0.072, 0.71, 6.8, 56], "900 K": [0.068, 0.66, 6.4, 55]}, "c": {"300 K": [0.042, 0.42, 4.5, 49], "600 K": [0.045, 0.45, 4.7, 48], "900 K": [0.048, 0.47, 4.8, 46]}}, "undoped_seebeck_coefficient_microvolt_per_K": {"600 K": -148, "900 K": -114}, "undoped_seebeck_coefficient_with_scattering_by_density_of_states_microvolt_per_K": {"600 K": 266, "900 K": 142}, "undoped_seebeck_coefficient_by_axis_microvolt_per_K": {"a": {"600 K": -260, "900 K": -213}, "c": {"600 K": 493, "900 K": 429}}, "undoped_conductivity_over_relaxation_time_1e18_per_ohm_m_s": {"600 K": 0.00021, "900 K": 0.014}, "undoped_conductivity_over_relaxation_time_by_axis_1e18_per_ohm_m_s": {"a": {"600 K": 0.00027, "900 K": 0.018}, "c": {"600 K": 9.3e-05, "900 K": 0.0067}}, "undoped_carriers_of_each_sign_per_cm3": {"600 K": 1500000000000000.0, "900 K": 1.1e+17}, "fermi_level_below_the_valence_band_top_eV": {"300 K": [-0.06, 0.01, 0.11, 0.38], "600 K": [-0.19, -0.06, 0.08, 0.37], "900 K": [-0.34, -0.16, 0.04, 0.36]}, "conductivity_mass_in_electron_masses": {"300 K": [0.42, 0.42, 0.45, 0.52], "600 K": [0.45, 0.45, 0.46, 0.53], "900 K": [0.47, 0.47, 0.48, 0.54]}, "seebeck_mass_in_electron_masses": {"300 K": [0.68, 0.71, 0.85, 1.1], "600 K": [0.84, 0.85, 0.92, 1.1], "900 K": [0.93, 0.94, 0.97, 1.1]}, "highest_power_factor_over_relaxation_time_1e10_W_per_m_K2_s": {"300 K": 7.9, "600 K": 25, "900 K": 46}, "doping_at_that_power_factor_per_cm3": {"300 K": 2e+20, "600 K": 3e+20, "900 K": 5e+20}, "seebeck_coefficient_at_that_power_factor_microvolt_per_K": {"300 K": 76, "600 K": 114, "900 K": 131}, "with_a_coefficient_of_at_least_100_microvolt_per_K": {"highest_power_factor_over_relaxation_time_1e10_W_per_m_K2_s": {"300 K": 7.5}, "doping_at_that_power_factor_per_cm3": {"300 K": 1e+20}, "seebeck_coefficient_at_that_power_factor_microvolt_per_K": {"300 K": 102}}, "gap_of_these_bands_eV": 1.1}, "structure": {"cell": {"a": 4.013, "c": 6.812}, "sites": [["Ca", "1a", 0, 0, 0], ["Zn", "2d", "1/3", "2/3", 0.3668], ["P", "2d", "1/3", "2/3", 0.7367]], "relaxed_in": "r²SCAN", "starting_structure": "a measured one from the Crystallography Open Database"}, "ground_state": {"method": "r²SCAN", "program": "dft", "energy_above_hull_meV_per_atom": 0, "magnetic_order": "none"}, "notes_on_the_results": {"notes": ["The undoped crystal's own electrons and holes change the coefficient by 10 μV/K or more up to 10¹⁸ per cm³ at 900 K, and the second set's often at heavier doping and lower temperature too. Those values hang on the gap, and on giving electrons and holes the same relaxation time. r²SCAN usually makes a gap too narrow. HSE06 gives these bands a gap of 1.51 eV.", "The bands have a gap of 1.10 eV, against a gap of 1.12 eV without spin–orbit coupling.", "Within 0.3 eV of their top, the valence bands have maxima at Γ (one valley), at Γ (one valley, 0.03 eV lower) and at Γ (one valley, 0.12 eV lower).", "The undoped values hang on the gap, and the coefficient above all on the assumption that electrons and holes have the same relaxation time. At 600 and 900 K the two sets disagree even in its sign, so the bands alone don't settle it. At 600 K they hold only for a perfect crystal, since a real one's defects can outnumber so few carriers. At 600 K the coefficient can be tens of μV/K off, since the sums count no state over 18 kT from the Fermi level. At 300 K the gap is too wide for the sums to give them.", "The highest power factor is sought among the dopings of 10¹⁷ to 10²¹ per cm³ that give the coefficient the carriers' own sign, and leave the Fermi level within 0.5 eV of the gap. At 300 K its coefficient is under 100 μV/K in size, so the carriers' own conduction of heat would leave a poor thermoelectric."], "on_the_method": {"known_error": "In our only tests with gaps over 1 eV in r²SCAN, on three oxides and TiCoSb, whose gaps reach 2.2 eV, it fell short of all 14 measured coefficients, typically by a third."}}, "run_times": {"this_property": ["r²SCAN+SOC single point with band energies (5 atoms, 144 k-points, bands at 54 k-points): 16 s on 4 vCPUs (AMD EPYC).", "r²SCAN+SOC single point with band energies, 3 runs (5 atoms, 144 k-points): from 12 s (bands at 191 k-points) to 15 s (bands at 254 k-points) on 16 vCPUs (AMD EPYC), summing to 41 s.", "BoltzTraP2, band interpolation and Boltzmann transport (5 atoms, 6 bands, 649 irreducible k-points): 31 s on 4 vCPUs (AMD EPYC).", "BoltzTraP2, band interpolation and search for valleys (5 atoms, 6 bands, 649 irreducible k-points): 30 s on 4 vCPUs (AMD EPYC).", "Together these used 16 vCPU-minutes."]}}